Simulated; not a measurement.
{"formula": "Ag2InAsS4", "space_group": "P1", "property": "refractive index and optical absorption", "method": {"name": "r²SCAN by independent particles, moved to HSE06's gap, without excitons, local fields, phonons or spin–orbit coupling", "program": "dft", "known_error": "In our tests on 54 crystals with direct gaps over 1.2 eV, it missed the refractive index measured below the gap by 3% on average, while Abbe numbers were about a quarter too high, and absorption near the edge was often only half the measured."}, "notes": ["Local fields, which are strong in a molecule or a molecular ion, would lower the index most along its bonds, and can halve the birefringence.", "The onsets share the error of HSE06's gap. In our tests on 80 compounds of Cu or Ag, HSE06 missed the measured gap by 0.35 eV on average, and was usually too narrow.", "Coordinates of k are in the reciprocal axes of the conventional cell.", "The remaining notes are on the crystal's structure and ground state.", "r²SCAN puts Cu's and Ag's filled d levels too high, so such a compound's gap is typically 0.6 to 1.1 eV too narrow, and can close."], "caution": "Some of these results are doubtful; see the notes after them.", "structure": {"cell": {"a": 4.104, "b": 6.75, "c": 6.445, "alpha": 82.16, "beta": 72.65, "gamma": 92.71}, "sites": [["Ag", "1a", 0, 0, 0], ["Ag", "1a", 0.2006, 0.7935, 0.5744], ["In", "1a", 0.501, 0.4928, 0.0589], ["As", "1a", 0.7913, 0.2636, 0.5277], ["S", "1a", 0.2399, 0.1362, 0.2927], ["S", "1a", 0.5733, 0.8304, 0.8388], ["S", "1a", 0.8697, 0.5737, 0.3101], ["S", "1a", 1.0244, 0.3683, 0.7815]], "relaxed_in": "r²SCAN", "starting_structure": "a calculated one from the Alexandria database"}, "values": {"refractive_index_at_long_wavelengths": 2.97, "electronic_permittivity": 8.81, "refractive_index_at_589_nm": 3.33, "refractive_index_at_589_nm_by_polarisation": {"nearly perpendicular to the bc plane": 3.1, "nearly perpendicular to the ac plane": 3.39, "at 6° from c": 3.49}, "birefringence_at_long_wavelengths": 0.156, "birefringence_at_589_nm": 0.389, "abbe_number": null, "onset_of_direct_absorption_at_1_per_μm_eV": 1.65, "onset_above_band_gap_eV": 0.12, "onset_of_direct_absorption_at_10_per_μm_eV": 2.49, "direct_absorption_at_589_nm_per_μm": 5.2, "efficiency_of_an_ideal_solar_cell_0.5_μm_thick_by_direct_absorption_percent": 27.0}, "ground_state": {"method": "r²SCAN", "program": "dft", "energy_above_hull_meV_per_atom": 67, "magnetic_order": "none"}, "notes_on_the_results": {"notes": ["Every transition is moved up by 0.60 eV, which makes the least direct gap 1.62 eV, as in HSE06. The band gap in HSE06 is 1.53 eV, and without phonons nothing is absorbed between the two.", "The transition across r²SCAN's least direct gap, at the zone-boundary point k = (0, 0.5, 0.5), is weak: its Kane energy 2|p|²/m is 0.14 eV, as a mean over polarisations. The first transition at that point whose mean Kane energy is 1 eV or more lies 1.32 eV higher.", "Some polarisation reaches 1 per μm at 1.62 eV, and at 1.82 eV all of them do, a spread of 0.20 eV. The first polarisation lies at 38° from b and the last at 19° from c, 76° apart.", "Up to 9 eV, the mean ε₂, smoothed by 0.1 eV, has a peak of 11 at 4.5 eV.", "Light of 589 nm lies above the direct gap, so the index there is the real part of a complex one, which we haven't tested and which can change fast with the wavelength. The mean index rises by 0.1960 from 656 to 486 nm, for an Abbe number of 11.9, which doesn't count, since the crystal absorbs at or near those wavelengths.", "Sunlight (AM1.5G) offers 28.1 mA/cm² above the band gap of 1.53 eV, of which a film 500 nm thick on a mirror, with no reflection at its front, absorbs 24.0 by direct transitions. With only the radiative loss of a perfect absorber with that gap, a film's efficiency would be 27.0%.", "The remaining notes are on the crystal's structure and ground state.", "The crystal's relaxation moved far from the starting structure."]}, "run_times": {"this_property": ["HSE06 single point with band energies (8 atoms, 96 k-points, bands at 6 k-points): 27 s on 16 vCPUs (AMD EPYC).", "r²SCAN single point with independent-particle optics (8 atoms, 210 k-points, 105-point k-mesh for the optics, 78 bands, k·p interpolation between the k-points): 78 s on 4 vCPUs (AMD EPYC).", "r²SCAN single point with independent-particle optics (8 atoms, 210 k-points, 1 k-point for the optics, 12 empty bands): 49 s on 4 vCPUs (AMD EPYC).", "Together these used 16 vCPU-minutes."]}}